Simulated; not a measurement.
{"formula": "Ru", "space_group": "P6_3/mmc", "property": "the elastic constants, and the bulk, shear and Young's moduli", "method": {"name": "small strains, starting from the crystal as relaxed in PBE", "program": "our DFT code", "run_in": "PBE", "as_run": ["Our DFT code strained the relaxed crystal, in PBE."], "in_general": "The cell is strained slightly along each independent direction, its atoms are relaxed, and the elastic constants are read from the stresses, in the ground state's own method and magnetic order. The moduli are Hill's means for a dense polycrystal at 0 K. They say how a perfect crystal gives at first, and nothing of when it yields or breaks. Our DFT code, VASP or ABINIT gives the forces and stresses, and our own scripts fit the constants to them. Outside our DFT code they also relax the atoms, and they correct VASP's stress for its cutoff."}, "notes": ["Our DFT code strained the relaxed crystal, in PBE."], "structure": {"cell": {"a": 2.722, "c": 4.291}, "sites": [["Ru", "2c", "1/3", "2/3", 0.25]], "relaxed_in": "PBE", "starting_structure": "a measured one from the Crystallography Open Database"}, "values": {"bulk_modulus_in_GPa": 314, "shear_modulus_in_GPa": 196, "Young's_modulus_in_GPa": 486}, "notes_on_the_results": {"notes": ["Elastic constants in GPa (atoms relaxed under strains of about 2%, x along a and y in the plane of a and b): C₁₁ = 568, C₁₂ = 183, C₁₃ = 171, C₃₃ = 642, C₄₄ = 186.", "A polycrystal, by Hill's mean: bulk modulus 314 GPa, shear modulus 196 GPa, Young's modulus 486 GPa, Poisson's ratio 0.24."]}, "run_times": {"this_calculation": ["Our DFT code, PBE relaxation in a fixed cell for the elastic constants, 2 runs (2 atoms, 17,100 k-points, 1 step): 5 to 6 s each on 4 vCPUs (AMD EPYC).", "Our DFT code, PBE relaxation in a fixed cell for the elastic constants, 2 runs (2 atoms, 17,100 k-points, 3 steps): 27 to 28 s each on 16 vCPUs (Intel Xeon).", "Together these used 15 vCPU-minutes."]}}